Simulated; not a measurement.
{"formula": "Ba3Au3Al", "space_group": "C2/m", "property": "electric field gradients and quadrupole couplings", "method": {"name": "r²SCAN", "program": "dft", "known_error": "These runs use's own PAW data, which differ from the ground state's."}, "notes": ["The gradients are for atoms at rest. Vzz is the tensor's principal value of largest size. A coupling is the size of eQVzz/h, for the isotope's tabulated quadrupole moment Q (Stone, IAEA, INDC(NDS)-0833, 2021). A site's number counts its element's sites in the structure's order.", "Spin–orbit coupling is left out, which can move the gradients at and beside Au. In our tests it moved some heavy elements' by next to nothing, and Bi's in Bi₂Se₃ by over half."], "caution": "Some of these results are doubtful; see the notes after them.", "structure": {"cell": {"a": 12.569, "b": 4.605, "c": 16.269, "beta": 110.92}, "sites": [["Ba", "4i", 0.0152, 0, 0.3891], ["Ba", "4i", 0.0964, 0, 0.9195], ["Ba", "4i", 0.239, 0, 0.2318], ["Au", "4i", 0.3304, 0, 0.4523], ["Au", "4i", 0.3859, 0, 0.9228], ["Au", "4i", 0.4475, 0, 0.7483], ["Al", "4i", 0.2615, 0, 0.5884]], "relaxed_in": "r²SCAN", "starting_structure": "a calculated one from the Alexandria database"}, "values": {"sites": {"Ba1": {"Vzz_1e21_V_per_m2": 8.06, "asymmetry": 0.22, "isotope": "137Ba", "quadrupole_coupling_size_MHz": 46.0, "highest_NQR_line_MHz": 23.2}, "Ba2": {"Vzz_1e21_V_per_m2": 4.04, "asymmetry": 0.67, "isotope": "137Ba", "quadrupole_coupling_size_MHz": 23.0, "highest_NQR_line_MHz": 12.4}, "Ba3": {"Vzz_1e21_V_per_m2": -6.19, "asymmetry": 0.91, "isotope": "137Ba", "quadrupole_coupling_size_MHz": 35.3, "highest_NQR_line_MHz": 19.9}, "Au1": {"Vzz_1e21_V_per_m2": -26.1, "asymmetry": 0.84, "Vzz_axis": "along b", "isotope": "197Au", "quadrupole_coupling_size_MHz": 345, "highest_NQR_line_MHz": 192}, "Au2": {"Vzz_1e21_V_per_m2": 11.5, "asymmetry": 0.34, "Vzz_axis": "along b", "isotope": "197Au", "quadrupole_coupling_size_MHz": 152, "highest_NQR_line_MHz": 77.5}, "Au3": {"Vzz_1e21_V_per_m2": -28.6, "asymmetry": 0.52, "Vzz_axis": "towards a neighbouring Al", "isotope": "197Au", "quadrupole_coupling_size_MHz": 378, "highest_NQR_line_MHz": 197}, "Al": {"Vzz_1e21_V_per_m2": 1.32, "asymmetry": 0.26, "isotope": "27Al", "quadrupole_coupling_size_MHz": 4.66, "highest_NQR_line_MHz": 1.38}}}, "ground_state": {"method": "r²SCAN", "program": "dft", "energy_above_hull_meV_per_atom": 52, "magnetic_order": "none"}, "notes_on_the_results": {"notes": ["By Löwdin's projections in the DFT code, Au1's d orbitals hold 9.62 electrons, and dxy + dx²−y² − (dxz + dyz)/2 − dz² is +0.05, with z along the axis of Vzz; Au2's d orbitals hold 9.72 electrons, and dxy + dx²−y² − (dxz + dyz)/2 − dz² is +0.01, with z along the axis of Vzz; Au3's d orbitals hold 9.70 electrons, and dxy + dx²−y² − (dxz + dyz)/2 − dz² is +0.02, with z along the axis of Vzz. These counts move charge from anions to cations, so they compare only between sites with like neighbours, and to about 0.03 electron. A positive imbalance makes Vzz more positive, but uneven p orbitals, which aren't counted, often outweigh it.", "The gradient at Au1, Au2 and Au3 is less sure than the known error says. Those of linear gold(I) were 11 to 38% too small, and those of square-planar gold(III) up to 1.9 mm/s off, most of all where the measured one is near zero.", "At Ba1, Ba2, Ba3 and Al, a coarser mesh of k-points may change the gradient by up to a quarter, or by 0.04 × 10²¹ V/m² where it is small.", "Where the asymmetry is near 1, Vzz's sign and axis say little."]}, "run_times": {"this_property": ["r²SCAN single point with electric field gradients (14 atoms, 432 k-points): 1.7 min on 16 vCPUs (Intel Xeon).", "r²SCAN single point with electric field gradients on a coarser k-mesh as a check (14 atoms, 225 k-points): 2.0 min on 4 vCPUs (Intel Xeon).", "r²SCAN single point (14 atoms, 225 k-points): 39 s on 16 vCPUs (AMD EPYC).", "Together these used 45 vCPU-minutes."]}}